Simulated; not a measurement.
{"formula": "CdZn3S4", "space_group": "P-43m", "property": "surface energy and band edges", "of": {"face": "(2 1 0)", "terminations": ["Cd (out of CdZn), with S at 0.65 Å, half a plane of Zn at 1.23 Å and S at 1.82 Å beneath it as cut", "half a plane of Zn, with S at 0.71 Å, Zn (out of CdZn) at 1.23 Å and S at 1.76 Å beneath it as cut"]}, "method": {"name": "r²SCAN on a slab, with HSE06 for the band edges that are marked so", "program": "dft", "known_error": "In our tests on ten faces, ionisation energies were on average 0.4 eV off in HSE06 and 0.8 in r²SCAN, and up to 1.1 and 1.7 too low (MgO), and seven faces' affinities 0.3 and 0.4 eV off on average, and up to 0.9 and 1.2; the surface energy is untested."}, "notes": ["The cut isn't flat, but goes round some atoms.", "The cut breaks 7.4 Zn–S (2.35 Å) and 4.4 Cd–S (2.51 Å) bonds per nm², for the two new faces together.", "The slab's two sides differ, so its energy and stress are their means, and any pair of numbers is in the order of the terminations.", "The slab is bare and stoichiometric. A learned potential (PET-OMat) chose its cut and starting positions, from which r²SCAN relaxed it, with its middle held. A reconstruction may have been missed.", "The remaining notes are on the crystal's structure and ground state.", "The gap in r²SCAN is typically 20 to 30% too narrow, by our tests."], "caution": "Some of these results are doubtful; see the notes after them.", "structure": {"cell": {"a": 5.511}, "sites": [["Cd", "1a", 0, 0, 0], ["Zn", "3c", 0, 0.5, 0.5], ["S", "4e", 0.2625, 0.2625, 0.2625]], "relaxed_in": "r²SCAN", "starting_structure": "a calculated one from the Materials Project", "slab": {"atoms": 64, "thickness_A": 19.7, "surface_cell": {"a": 5.51, "b": 12.32, "gamma": 90.0}}}, "values": {"mean_surface_energy_J_per_m2": 0.65, "ionisation_energy_eV": [5.65, 6.04], "electron_affinity_eV": [3.35, 3.74], "ionisation_energy_hse06_eV": [6.04, 6.45], "electron_affinity_hse06_eV": [3.1, 3.51], "mean_tensile_surface_stress_averaged_over_directions_N_per_m": 0.0, "outer_atoms_move_out_from_slab_middle_A": [{"Cd": -0.9}, {"Zn": -1.2}]}, "ground_state": {"method": "r²SCAN", "program": "dft", "energy_above_hull_meV_per_atom": 18, "magnetic_order": "none"}, "notes_on_the_results": {"notes": ["Relaxing moves Zn atoms by up to 1.3 Å, so the values are of a face that has rearranged, and may no longer end as it was cut."]}, "run_times": {"this_property": ["The learned potential PET-OMat, first guess at the structure, which DFT may not use (8 atoms): 10 s on 4 vCPUs (AMD EPYC).", "The learned potential PET-OMat, screening and relaxations of candidate slabs, 3 runs (at most 128 atoms): from 41 s (1 face) to 4.1 min (9 faces) on 16 vCPUs (AMD EPYC), summing to 6.0 min.", "r²SCAN single point, 5 runs (cell with vacuum): from 17 s (40 atoms, 8 k-points) to 47 s (64 atoms, 8 k-points) on 16 vCPUs (AMD EPYC), summing to 2.5 min.", "r²SCAN single point, 9 runs: from 9 s (8 atoms, 80 k-points) to 42 s (24 atoms, 12 k-points, cell with vacuum) on 4 vCPUs (AMD EPYC), summing to 3.4 min.", "r²SCAN relaxation in a fixed cell, 6 runs (cell with vacuum): from 8 s (24 atoms, 9 k-points, 4 steps) to 51 s (64 atoms, 6 k-points, 4 steps) on 16 vCPUs (AMD EPYC), summing to 2.4 min.", "r²SCAN single point with band energies, 3 runs (cell with vacuum): from 26 s (32 atoms, 16 k-points, bands at 20 k-points) to 2.1 min (64 atoms, 8 k-points, bands at 22 k-points) on 16 vCPUs (AMD EPYC), summing to 3.4 min.", "r²SCAN single point with band energies (8 atoms, 54 k-points, bands at 1 k-point): 7 s on 4 vCPUs (AMD EPYC).", "HSE06 single point with band energies (8 atoms, 54 k-points, bands at 1 k-point): 24 s on 16 vCPUs (AMD EPYC).", "HSE06 single point, 3 runs (cell with vacuum): from 2.3 min (24 atoms, 9 k-points) to 5.0 min (40 atoms, 3 k-points) on 16 vCPUs (AMD EPYC), summing to 11 min.", "Together these used 7.2 vCPU-hours.", "These runs were for 3 cuts of its faces together."]}}